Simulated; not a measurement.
{"formula": "Ag4Ru6O19", "space_group": "I23", "property": "relaxed structure and formation energy", "method": {"name": "r²SCAN", "program": "dft", "known_error": "On oxides and halides in our tests, it missed measured formation enthalpies by 0.07 eV per atom and volumes by 1% on average. Its competing phases and elements may have used any of our builds. Put on one zero, their energies agreed within 0.13 meV per atom in nine of ten, but about one magnetic run in fifty ended in another state."}, "notes": ["A learned potential took the relaxation's first steps, and DFT finished it. No distortion of lower symmetry was looked for, except any that an order of spins or orbitals brings, so the crystal may be unstable against one.", "The hull is built from a list of measured and predicted phases of these elements, in the same method. Most of those were relaxed by a learned potential and then loosely by DFT, which in a few left the potential's cell as it was.", "In our tests the cohesive energies of 22 transition metals missed by 0.4 eV per atom on average, and a compound carries its elements' errors in proportion.", "The states at the Fermi level are averaged over about 0.1 eV.", "A label such as O1 counts that element's sites, in the structure's order.", "The formation energy is relative to fcc Ag, hcp Ru and O₂ molecules.", "Our list of phases has no other structure of this formula, so none was compared.", "Without a U, r²SCAN can turn an insulating oxide or halide with moments into a metal.", "The calculation leaves out spin–orbit coupling, which is strong on Ru, and can change or remove the moments, and with them the order and any gap.", "r²SCAN can give a metal moments that are too large, or that the real one lacks, and can choose the wrong order."], "caution": "Some of these results are doubtful; see the notes after them.", "values": {"formation_energy_eV_per_atom": -0.716, "energy_above_hull_meV_per_atom": 93, "cohesive_energy_eV_per_atom": 4.28, "band_gap_eV": 0.0, "states_at_fermi_level_per_eV_per_atom": 0.44, "unenhanced_sommerfeld_coefficient_mJ_per_K2_per_mol_of_atoms": 1.04, "density_g_per_cm3": 6.01, "volume_Å3_per_atom": 12.78, "magnetic_order": "ferrimagnetic", "kind_of_order_is_decided_in_this_method": true, "net_moment_μB_per_formula_unit": 1.32, "dimensions_of_bonding": 3, "is_polar": false, "nearest_neighbours_Å": {"Ru–O": 1.89, "Ag–O": 2.18}, "neighbours": {"Ag": "7 O (1 at 2.18, 3 at 2.47 and 3 at 2.72 Å)", "Ru": "6 O (2 at 1.89, 2 at 1.92 and 2 at 1.93 Å) [RuO₆ octahedron, angles 78 to 109°]", "O1": "4 Ag at 2.18 Å", "O2": "2 Ru at 1.92 Å (102° apart) and 2 Ag at 2.72 Å", "O3": "2 Ru at 1.89 and 1.93 Å (124° apart) and 1 Ag at 2.47 Å"}, "shortest_distances_of_other_pairs_Å": {"Ru–Ru": 3.0, "Ag–Ru": 3.51, "Ag–Ag": 3.55}, "lowest_mixture_of_other_formulas": [{"formula": "Ag2Ru2O7", "space_group": "Fd-3m", "share_of_atoms": 0.569, "formation_energy_eV_per_atom": -0.737, "structure_is_by_analogy": true}, {"formula": "AgRu3O8", "space_group": "Cmmm", "share_of_atoms": 0.414, "formation_energy_eV_per_atom": -0.941, "structure_is_from": "our own calculations"}, {"formula": "O2", "space_group": "C2/m", "share_of_atoms": 0.017, "formation_energy_eV_per_atom": -0.028, "structure_is_from": "the Materials Project"}], "energy_above_that_mixture_meV_per_atom": 93}, "structure": {"cell": {"a": 9.049}, "sites": [["Ag", "8c", 0.1389, 0.1389, 0.1389], ["Ru", "12e", 0.1657, 0.5, 0], ["O", "2a", 0, 0, 0], ["O", "12d", 0.3666, 0, 0], ["O", "24f", 0.0124, 0.2866, 0.3307]], "relaxed_in": "r²SCAN", "before_relaxation": {"source": "a calculated one from the Alexandria database", "space_group": "I23", "cell": {"a": 9.184}, "sites": [["Ag", "8c", 0.1379, 0.1379, 0.1379], ["Ru", "12e", 0.1662, 0.5, 0], ["O", "2a", 0, 0, 0], ["O", "12d", 0.3698, 0, 0], ["O", "24f", 0.0157, 0.2857, 0.3317]]}}, "notes_on_the_results": {"notes": ["Through its 7 O, Ag shares edges with 3 Ag and 3 Ru, and corners with 6 Ru. Through its 6 O, Ru shares edges with 2 Ag and 1 Ru, and corners with 4 Ag and 4 Ru (Ru–O–Ru 124°).", "In its magnetic order, a distortion shifts atoms by up to 0.07 Å, which is averaged out in the structure that is given."]}, "run_times": {"relaxation_and_ground_state": ["The learned potential PET-MAD, first guess at the structure, which DFT may not use (29 atoms): 10 s on 4 vCPUs (Intel Xeon).", "r²SCAN single point, 8 runs (29 atoms): from 12 s (4×4×4 k-mesh, light settings) to 31 s (4×4×4 k-mesh, spin-polarised, light settings) on 4 vCPUs (AMD EPYC), summing to 3.0 min.", "r²SCAN single point, 81 runs (spin-polarised): from 16 s to 1.9 min (both of those: 29 atoms, 4×4×4 k-mesh, light settings) on 16 vCPUs, summing to 67 min.", "r²SCAN relaxation, 3 runs (29 atoms, 5×5×5 k-mesh, spin-polarised): from 44 s (6 steps) to 79 s (7 steps) on 16 vCPUs (AMD EPYC), summing to 3.0 min.", "r²SCAN single point with band energies, 2 runs (29 atoms, 256 k-points, spin-polarised): 77 s (bands at 28 k-points) and 2.1 min (bands at 112 k-points) on 16 vCPUs (AMD EPYC).", "Together these used 20 vCPU-hours."]}}